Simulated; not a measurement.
{"formula": "Sn3Sb", "space_group": "C222", "property": "orbital make-up of the electronic states", "method": {"name": "r²SCAN+rVV10, with Löwdin's projections of the states", "program": "our DFT code", "known_error": "In our tests on 61 crystals, our DFT code and VASP agreed within 0.05 eV on a centre and 1 point on a share nine times in ten, but another choice of orbitals often changes a share by 10 to 60% of itself, and typically moves a centre by 0.1 eV, or by 0.3 for an early metal's d and 0.7 for a metal's p."}, "notes": ["Our DFT code projects the states on free atoms' orbitals, made orthogonal by Löwdin's method, and our own script averages over energy, so counts and shares are approximate.", "A shell's centre is the mean energy of the middle 80% of its filled states, over all its element's atoms, and its marks are the means around their 10% and 90% points. Its count includes its share of the bonds, so a formally empty shell has one too.", "Energies are from the Fermi level, and states are counted down to −17 eV. A shell may have gaps between its marks, so its centre is a mean and needn't be a level. Weight in a distant band can pull a mark far out, and the centre too.", "Densities of states are of both spins, and are converged to about 5%, except beside narrow peaks and in dips. Those at the Fermi level are averaged over about 0.1 eV, so beside a steep edge they take in its tail.", "The rest of the states lies in shells that aren't named, such as most elements' outer s, or in no orbital, as between the atoms.", "These states are calculated without spin–orbit coupling, which would split Sb 5p and Sn 5p."], "structure": {"cell": {"a": 3.163, "b": 8.358, "c": 8.338}, "sites": [["Sn", "2a", 0, 0, 0], ["Sn", "4k", 0.25, 0.25, 0.2466], ["Sb", "2c", 0.5, 0, 0.5]], "relaxed_in": "r²SCAN+rVV10", "starting_structure": "a calculated one from the Alexandria database"}, "values": {"filled_shells": {"Sn 5s": {"electrons_per_atom": 1.6, "centre_eV": -6.95, "lower_mark_eV": -10.1, "upper_mark_eV": -2.4}, "Sn 5p": {"electrons_per_atom": 2.4, "centre_eV": -3.32, "lower_mark_eV": -8.7, "upper_mark_eV": -0.6}, "Sb 5s": {"electrons_per_atom": 1.7, "centre_eV": -9.21, "lower_mark_eV": -11.6, "upper_mark_eV": -3.8}, "Sb 5p": {"electrons_per_atom": 3.2, "centre_eV": -3.18, "lower_mark_eV": -7.7, "upper_mark_eV": -0.8}}, "states_at_the_fermi_level_per_eV_per_atom": 0.52, "mean_states_per_eV_per_atom_in_ranges_from_the_fermi_level": {"−1.5 to 0 eV": 0.48, "−0.3 to 0 eV": 0.48, "0 to 0.3 eV": 0.48, "0 to 1.5 eV": 0.46}, "shares_at_the_fermi_level_percent": {"Sn 5p": 58, "Sb 5p": 22, "Sn 5s": 15, "Sb 5s": 3, "the rest": 3}, "states_at_the_fermi_level_per_eV_per_atom_of_its_element": {"Sn 5s": 0.1, "Sn 5p": 0.4, "Sb 5s": 0.065, "Sb 5p": 0.45}}, "ground_state": {"method": "r²SCAN+rVV10", "program": "our DFT code", "energy_above_hull_meV_per_atom": 83, "magnetic_order": "none"}, "notes_on_the_results": {"notes": ["Within 1.5 eV of the Fermi level the density of states, per eV and atom and averaged over about 0.1 eV, is highest (0.53) at −1.25 eV. Within 1.5 eV of the Fermi level it is lowest (0.40) at +0.75 eV."]}, "run_times": {"this_property": ["Our DFT code, r²SCAN+rVV10 single point with density of states (4 atoms, 720 k-points, 3,872-point k-mesh for the density of states): 44 s on 16 vCPUs (Intel Xeon)."]}}